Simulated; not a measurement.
{"formula": "Ba3OS2", "space_group": "C2/c", "property": "Bader charges", "method": {"name": "r²SCAN+rVV10, with Bader's analysis of the density", "program": "our DFT code", "known_error": "In our tests on over 100 crystals, our DFT code's and VASP's mean charges of an element differed by 0.01 e in the median, and by about 0.3 e at most, in perchlorates, where our DFT code's match a calculation with all the electrons."}, "notes": ["A Bader charge is not an oxidation state: in a salt it's usually smaller, and in an alloy it also counts how the atoms share the space.", "Our own script averages the atoms' charges, and gives any maximum of the density on a bond between two like atoms of a non-metal or metalloid to those atoms.", "The remaining notes are on the crystal's structure and ground state.", "The gap in r²SCAN+rVV10 is typically 20 to 30% too narrow, by our tests."], "structure": {"cell": {"a": 6.846, "b": 13.933, "c": 15.253, "beta": 95.2}, "sites": [["Ba", "4e", 0, 0.0217, 0.25], ["Ba", "4e", 0, 0.3953, 0.25], ["Ba", "8f", 0.1766, 0.3195, 0.8698], ["Ba", "8f", 0.2323, 0.0969, 0.5274], ["O", "8f", 0.22, 0.4938, 0.8432], ["S", "8f", 0.24, 0.102, 0.9278], ["S", "8f", 0.2217, 0.2094, 0.3429]], "relaxed_in": "r²SCAN+rVV10", "starting_structure": "a calculated one from the Alexandria database"}, "values": {"mean_charges_e": {"Ba": 1.46, "O": -1.44, "S": -1.47}, "mean_basin_volumes_Å3": {"Ba": 28.1, "O": 18.3, "S": 39.2}}, "ground_state": {"method": "r²SCAN+rVV10", "program": "our DFT code", "energy_above_hull_meV_per_atom": 107, "magnetic_order": "none"}, "run_times": {"this_property": ["Our DFT code, r²SCAN+rVV10 single point with Bader charges (24 atoms, 75 k-points): 37 s on 16 vCPUs (Intel Xeon)."]}}